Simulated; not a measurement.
{"step": "CH3CHCH2* → CH2CHCH2* + H*", "covered_by": "Al(CH3)*, 6 in the cell, or 5.9 a nm²", "face": "RhAl(110)", "about": "Part of a network of reactions for the thermal atomic layer deposition of RhAl on itself. The slab was cut from the crystal at rev-vdW-DF2's lattice (a = 2.990 Å), and is 6.4 Å thick, with its lowest 50% of atoms held and Al and Rh outermost. In rev-vdW-DF2 it had the lowest surface energy of 8 endings of 5 low-index faces that aren't polar, each in its smallest cell, at chemical potentials midway between those of the film's equilibria with its two neighbouring solids. In rev-vdW-DF2's tests of this slab with Cl, CO and an adatom, a finer k-mesh than the energies' moved an energy of adsorption by up to 0.04 eV (2.3%), a wider cell (where the site was the same) by 0.009 eV (0.5%), and more held layers by 0.06 eV (3.7%), where the percentages are of those energies' mean size.", "method": "Plane-wave PAW DFT in our DFT code. rev-vdW-DF2 made the structures and vibrations, from starts that learned potentials proposed, and r²SCAN+rVV10, optB88-vdW and RPBE are single points on those structures. optB88-vdW is close kin to rev-vdW-DF2, so their agreement shows little. RPBE has no dispersion, so it binds large fragments too weakly, to the slab and to each other. A star marks what is adsorbed. Energies are electronic, with no zero-point energy unless they say so. PET-MAD ran with D3 dispersion. The slab is Al32Rh32, with its lowest 32 atoms held, in a cell of 1.01 nm² by 25 Å, with a dipole correction. Its k-mesh is 2×2 shifted for structures and 3×3 for energies, which are extrapolated from a Gaussian smearing of 0.2 eV. Each energy had a search for lower electronic states. rev-vdW-DF2's also tested for a magnet, and the other methods have spin only where it found one. In a bond or a structure the slab's atoms are marked (s) and the layer's (l), and z is from the slab's highest atom under the layer alone. Atoms count as bonded within 1.22 times the sum of their covalent radii plus 0.1 Å, and hollows of different stacking aren't told apart. Wavenumbers are with the slab held still, so by the reduced mass the stretch of a bond to one of its atoms is too low, by up to about half where that atom is much the lighter. The layer is held still too, so the stretch of a heavy atom's bond to one of its light atoms can be several times too low. The layer's copies are spectators, and whatever the equation names is added to them. Every structure has that same count, which stay whole on the slab but are arranged anew, and its energy is taken against the layer alone, as its own search arranged it, which needn't be the lowest way. What is added can squeeze the spectators into the rest of a small cell, which can cost more than on a wide face at this coverage. Only a metal atom that is added, bare or in a complex, may bond to spectators, and not if one of its ligands is their like. Any other bond to one counts as another species, and so as another step. Whether such a layer would form, or last at a process's temperature, isn't tested here. Each reactant and product is at its lowest found, in a cell of its own with the whole layer.", "the_layer_alone_in_rev-vdW-DF2": {"copies_by_their_bonds": {"Al to 2 Al and 2 Rh": 6}}, "search": "The learned potential PET-MAD began 18 scans and 40 guesses with the bonds half made, tried tops in 64 further arrangements of the spectators, and refined the lowest. DFT tried 3 of its lowest paths, and a lower one may exist. Moves between sites, of the spectators too, are taken to be faster than the step.", "known_errors": ["Against 15 barriers of small molecules on Ru, Rh, Ir and NiAl, derived from measurements (three are those of functionals that match molecular beams, one of them RPBE), the mean absolute error was 0.41 eV (46% of the mean size) in rev-vdW-DF2, 0.50 (55%) in r²SCAN+rVV10, 0.35 (39%) in optB88-vdW and 0.16 (18%) in RPBE. On average rev-vdW-DF2 put the 7 from the gas 0.56 eV (77%) too low, the 5 splittings on the surface 0.29 eV (31%) too low and the 3 recombinations 0.28 eV (22%) too high. In rev-vdW-DF2, 29 differences between them of over 0.2 eV (0.87 on average) were 58% off, and 86% had the right sign. So rev-vdW-DF2 missed our pass mark (0.2 eV and 25%, with differences under 50% off and 85% right in sign). RPBE met it. Trends between faces are barely tested. No measured case had a halogen, a precursor or a large ligand, or was on Mo or a silicide.", "That check is of clean faces. Among spectators only two values were checked, water's binding among O on Ru and CO's barrier to burning among O on Rh (with 0.44 of a layer, against the measured 0.5), and the mean absolute error was 0.18 eV (20% of the mean size) in rev-vdW-DF2, 0.33 (37%) in r²SCAN+rVV10, 0.18 (21%) in optB88-vdW and 0.27 (30%) in RPBE. These are too few for a pass.", "A lower arrangement may exist. A fragment that is no step's reactant has seldom had such a start.", "Of 161 random states and tops on covered faces, a search twice as long from another seed found one lower by over 0.1 eV for 29 (18%), by 1.12 eV at most, and only a higher one for 25. It found one for 1 of the 2 that had none.", "In 14 random cases with no spin in the narrower cells, VASP's r²SCAN+rVV10 gave the saddles' heights over their two ends within 0.008 eV of this program's on average (1.0% of their mean size), and 0.04 eV at worst."], "outcome": "The top is a saddle that was converged on DFT's forces, with a negative curvature along its mode. DFT relaxations from its two sides gave the structures before and after it. Those could stop at 0.05 eV/Å, so either may be a shelf and no true minimum.", "top_above_the_reactants_eV": {"covered": {"rev-vdW-DF2": 2.52, "r²SCAN+rVV10": 2.53, "optB88-vdW": 2.66, "RPBE": 3.74, "range": "1.22 eV, 43% of their mean size (0.14 eV without RPBE)"}, "clean": {"rev-vdW-DF2": 0.67, "r²SCAN+rVV10": 0.64, "optB88-vdW": 0.78, "RPBE": 0.83}}, "top_above_the_free_molecule_eV": {"covered": {"rev-vdW-DF2": 2.32, "r²SCAN+rVV10": 2.31, "optB88-vdW": 2.37, "RPBE": 3.84, "range": "1.53 eV, 56% of their mean size (0.06 eV without RPBE)", "signs": "agree"}, "clean": {"rev-vdW-DF2": -0.36, "r²SCAN+rVV10": -0.56, "optB88-vdW": -0.2, "RPBE": 0.62}}, "top_above_the_products_eV": {"covered": {"rev-vdW-DF2": 1.3, "r²SCAN+rVV10": 1.31, "optB88-vdW": 1.46, "RPBE": 1.58, "range": "0.28 eV, 20% of their mean size (0.16 eV without RPBE)"}, "clean": {"rev-vdW-DF2": 0.78, "r²SCAN+rVV10": 0.81, "optB88-vdW": 0.81, "RPBE": 0.76}}, "reaction_energy_eV": {"covered": {"rev-vdW-DF2": 1.22, "r²SCAN+rVV10": 1.22, "optB88-vdW": 1.19, "RPBE": 2.17, "range": "0.98 eV, 68% of their mean size (0.03 eV without RPBE)", "signs": "agree"}, "clean": {"rev-vdW-DF2": -0.12, "r²SCAN+rVV10": -0.17, "optB88-vdW": -0.03, "RPBE": 0.07}}, "rise_of_the_top_from_the_clean_face_eV": {"rev-vdW-DF2": 2.69, "r²SCAN+rVV10": 2.86, "optB88-vdW": 2.58, "RPBE": 3.21, "range": "0.63 eV, 22% of their mean size (0.28 eV without RPBE)", "signs": "agree"}, "rates": {"about": "By transition-state theory, at kT/h over the highest in free energy of the top and the two sides, with no tunnelling, diffusion or count of equivalent paths. Where two fragments meet, a constant is per site, and is to be multiplied by both coverages. The adsorbate's atoms vibrate harmonically on a rigid slab, with imaginary modes and those under 50 cm⁻¹ raised to that, which understates the entropy of what is loosely bound. They leave out the layer's own vibrations and the entropy of its arrangements.", "°C": [200, 300, 400], "forward": {"rev-vdW-DF2_zero_point_change_to_the_top_eV": -0.17, "rev-vdW-DF2_prefactor_over_the_top_at_300_°C_per_s": "2.6e+10", "log10_rate_constant_per_s": {"rev-vdW-DF2": [-14.6, -10.3, -7.2], "r²SCAN+rVV10": [-14.7, -10.3, -7.2], "optB88-vdW": [-16.1, -11.4, -8.2], "RPBE": [-27.7, -21.0, -16.3], "range": [13.1, 10.7, 9.1], "range_without_RPBE": [1.5, 1.1, 1.0]}}, "backward": {"rev-vdW-DF2_zero_point_change_to_the_top_eV": -0.02, "rev-vdW-DF2_prefactor_over_the_top_at_300_°C_per_s": "5.5e+12", "log10_rate_constant_per_s": {"rev-vdW-DF2": [-1.0, 1.5, 3.2], "r²SCAN+rVV10": [-1.0, 1.4, 3.1], "optB88-vdW": [-2.7, 0.0, 2.0], "RPBE": [-3.9, -1.0, 1.1], "range": [2.9, 2.5, 2.1], "range_without_RPBE": [1.7, 1.5, 1.2]}}, "from_the_gas": {"about": "Of an ideal gas that is trapped at every collision, and then either leaves or takes this step, on 15 sites a nm². It assumes a free way to where the path begins, which may be a ready hole in the layer, so the real chance may be orders of magnitude lower.", "collisions_per_site_and_s_at_10_Pa": [12000.0, 11000.0, 10000.0], "log10_chance_per_collision_if_the_way_in_is_free": {"rev-vdW-DF2": [-28.3, -24.1, -21.1], "r²SCAN+rVV10": [-28.2, -24.0, -21.0], "optB88-vdW": [-28.8, -24.5, -21.5], "RPBE": [-44.4, -37.4, -32.4], "range": [16.2, 13.4, 11.4], "range_without_RPBE": [0.6, 0.5, 0.5]}}}, "in_rev-vdW-DF2": {"apart": {"CH3CHCH2*": "it lies clear of the slab", "CH2CHCH2*": "C to 1 Al", "H*": "H to 2 Rh"}, "along_the_path": {"before": {"eV_against_the_top_on_the_structures_mesh": -0.94, "parting_C6–H9_Å": 1.1, "bonded": "C to 1 Rh (×2)"}, "top": {"eV_against_the_top_on_the_structures_mesh": 0.0, "parting_C6–H9_Å": 1.62, "bonded": "C to 1 Rh; H to 1 Rh"}, "after": {"eV_against_the_top_on_the_structures_mesh": -0.28, "parting_C6–H9_Å": 2.66, "bonded": "C to 1 Rh; H to 1 Rh"}}, "at_the_top": {"bonds_to_the_slab_Å": {"C1–Rh(s)": [2.29], "H9–Rh(s)": [1.73]}, "own_bonds_Å": {"C1–H2": 1.1, "C1–H3": 1.09, "C1–C4": 1.44, "C4–H5": 1.09, "C4–C6": 1.38, "C6–H7": 1.09, "C6–H8": 1.09}, "bader_charge_e": -0.28, "bader_charges_e": {"C1": -0.15, "H2": -0.04, "H3": 0.02, "C4": -0.03, "H5": 0.0, "C6": -0.09, "H7": 0.03, "H8": 0.01, "H9": -0.03}, "work_function_eV": {"the_layer_alone": 3.98, "with_it": 4.19}, "wavenumbers_cm-1": "771i 94 122 166 225 287 378 436 605 672 736 812 910 953 966 1007 1098 1195 1254 1377 1431 1519 2935 3040 3046 3065 3122", "to_the_nearest_spectators_Å": ["H7–H(l) 2.26", "H5–Al(l) 2.91", "H3–Al(l) 3.12"], "structure_Å": "C1 0.00 0.00 2.13; H2 -1.05 0.26 2.31; H3 0.65 0.85 2.38; C4 0.37 -1.26 2.72; H5 1.44 -1.44 2.85; C6 -0.51 -2.30 2.94; H7 -1.58 -2.09 3.03; H8 -0.17 -3.22 3.42; H9 -0.71 -2.80 1.41; Rh(s) 0.58 -0.10 -0.09; Rh(s) -1.13 -2.53 -0.24; H(l) -3.71 -2.72 3.50; Al(l) 3.11 -3.62 1.90; Al(l) 3.70 1.27 1.94"}}, "notes": ["CH3CHCH2* is bound differently on the clean face (C to 1 Rh (×2)), so the two faces' values are of unlike states."], "doubts": ["Some of these results are doubtful; see the notes after them."], "notes_on_the_results": {"doubts": ["CH2CHCH2*, with the layer, moves an atom of the slab by about 0.85 Å, so it doesn't simply lie on the face as that was cut.", "In rev-vdW-DF2 1 of 2 starts of CH2CHCH2* didn't stay as they were. The lowest of those bonded to a spectator, or changed or pushed off one, 0.44 eV below the given state, which may be short-lived."]}, "run_times": ["a search for a fragment's layers with the learned potential PET-MAD (124 atoms): 4,062 s on 16 vCPUs (AMD EPYC).", "anneals by molecular dynamics, and relaxations with a learned potential, and not DFT (94 atoms): 53 s on one shared H100.", "relaxations with a learned potential, and not DFT (94 atoms): 2 s on one shared H100.", "rev-vdW-DF2 relaxation of a slab in our DFT code, 5 runs (94 atoms): 95 to 311 s each on 16 vCPUs (AMD EPYC, Intel Xeon).", "rev-vdW-DF2 single point on a slab in our DFT code, with a search for lower electronic states, 3 runs (94 to 103 atoms): 23 to 736 s each on 16 vCPUs (AMD EPYC, Intel Xeon).", "a search for a fragment's poses with the learned potential PET-MAD (73 atoms): 223 s on 16 vCPUs (AMD EPYC).", "a search for a step's saddles with the learned potential PET-MAD, 2 runs (73 to 103 atoms): 666 to 2,323 s each on 16 vCPUs (AMD EPYC).", "a search for a fragment's poses among spectators with the learned potential PET-MAD (103 atoms): 345 s on 16 vCPUs (Intel Xeon).", "rev-vdW-DF2 search for a saddle and its ends in our DFT code, with the learned potential PET-MAD choosing the steps (103 atoms): 649 s on 16 vCPUs (AMD EPYC).", "r²SCAN+rVV10 single point on a slab in our DFT code, with a search for lower electronic states, 2 runs (94 to 103 atoms): 137 to 149 s each on 16 vCPUs (AMD EPYC).", "optB88-vdW single point on a slab in our DFT code, with a search for lower electronic states, 2 runs (94 to 103 atoms): 48 to 146 s each on 16 vCPUs (AMD EPYC, Intel Xeon).", "RPBE single point on a slab in our DFT code, with a search for lower electronic states, 2 runs (94 to 103 atoms): 33 to 44 s each on 16 vCPUs (AMD EPYC).", "rev-vdW-DF2 force constants of an adsorbate by finite differences in our DFT code, 2 runs (103 atoms): 263 to 783 s each on 16 vCPUs (AMD EPYC, Intel Xeon)."]}